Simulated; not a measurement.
{"formula": "NiP5O14", "space_group": "P2_1/c", "property": "relaxed structure and formation energy", "method": {"name": "r²SCAN+U (U = 2.4 eV on Ni)", "program": "dft", "known_error": "On oxides and halides with a U in our tests, it missed measured formation enthalpies by 0.03 eV per atom and volumes by 1% on average. Its competing phases and elements may have used any of our builds. Put on one zero, their energies agreed within 0.13 meV per atom in nine of ten, but about one magnetic run in fifty ended in another state."}, "notes": ["The hull is built from a list of measured and predicted phases of these elements, in the same method. Most of those were relaxed by a learned potential and then loosely by DFT, which in a few left the potential's cell as it was.", "The energies of the metals with a U, and of O₂, F₂ and Cl₂, each have a shift that is fitted to measured formation enthalpies.", "A label such as P1 counts that element's sites, in the structure's order.", "The formation energy is relative to Ni's fitted energy, black P (measured enthalpies usually start from red P or else from white P, which lies higher) and O₂'s fitted energy.", "Our list of phases has no other structure of this formula, so none was compared.", "In our tests on oxides of divalent Mn or Ni, the gap in r²SCAN with a U was mostly too narrow, by up to 1.8 eV.", "r²SCAN+U can choose the wrong magnetic order, or give one to a crystal that really has none."], "caution": "Some of these results are doubtful; see the notes after them.", "values": {"formation_energy_eV_per_atom": -2.108, "energy_above_hull_meV_per_atom": 64, "band_gap_eV": 0.35, "gap_is_direct": true, "least_direct_gap_eV": 0.35, "density_g_per_cm3": 2.88, "volume_Å3_per_atom": 12.61, "magnetic_order": "ferromagnetic", "kind_of_order_is_decided_in_this_method": false, "net_moment_μB_per_formula_unit": 3.0, "dimensions_of_bonding": 3, "is_polar": false, "nearest_neighbours_Å": {"P–O": 1.46, "Ni–O": 2.03}, "neighbours": {"Ni": "6 O at 2.03 to 2.07 Å [NiO₆ octahedron, angles 87 to 96°]", "P1, P2, P3, P4 and P5": "4 O at 1.46 to 1.63 Å", "O1, O2, O6, O7, O9 and O14": "1 P at 1.46 to 1.48 Å and 1 Ni at 2.03 to 2.07 Å (P–O–Ni 126 to 141°)", "O3, O4, O5, O8, O10 and O12": "2 P at 1.55 to 1.63 Å (131 to 144° apart)", "O11 and O13": "1 P at 1.49 to 1.50 Å"}, "lowest_mixture_of_other_formulas": [{"formula": "NiP4O11", "space_group": "P2_1/c", "share_of_atoms": 0.8, "formation_energy_eV_per_atom": -2.228, "structure_is_from": "the Materials Project"}, {"formula": "P2O5", "space_group": "Pnma", "share_of_atoms": 0.175, "formation_energy_eV_per_atom": -2.224, "structure_is_from": "the Materials Project"}, {"formula": "O2", "share_of_atoms": 0.025}], "energy_above_that_mixture_meV_per_atom": 64}, "structure": {"cell": {"a": 9.615, "b": 8.158, "c": 15.119, "beta": 121.75}, "sites": [["Ni", "4e", 0.1998, 0.2081, -0.0017], ["P", "4e", 0.0561, 0.2203, 0.6451], ["P", "4e", 0.1507, 0.5585, 0.6428], ["P", "4e", 0.2783, 0.5945, 0.9675], ["P", "4e", 0.305, 0.067, 0.8371], ["P", "4e", 0.4093, 0.7244, 0.8383], ["O", "4e", 0.0307, 0.6865, 0.6268], ["O", "4e", 0.101, 0.1655, 0.5712], ["O", "4e", 0.1092, 0.1025, 0.189], ["O", "4e", 0.1206, 0.1125, 0.7447], ["O", "4e", 0.1335, 0.7222, 0.8991], ["O", "4e", 0.1793, 0.5083, 0.5598], ["O", "4e", 0.2174, 0.0759, 0.4367], ["O", "4e", 0.2938, 0.6236, 0.3042], ["O", "4e", 0.3111, 0.0785, 0.9368], ["O", "4e", 0.3238, 0.6036, 0.7454], ["O", "4e", 0.3643, 0.6277, 0.0819], ["O", "4e", 0.3996, 0.6424, 0.9297], ["O", "4e", 0.4272, 0.1527, 0.8215], ["O", "4e", 0.4214, 0.2429, 0.1292]], "relaxed_in": "r²SCAN+U (U = 2.4 eV on Ni)", "before_relaxation": {"source": "a calculated one from the Alexandria database", "space_group": "P2_1/c", "cell": {"a": 9.787, "b": 8.274, "c": 15.513, "beta": 122.06}, "sites": [["Ni", "4e", 0.2027, 0.2082, 0.0014], ["P", "4e", 0.0603, 0.2225, 0.6465], ["P", "4e", 0.1496, 0.5591, 0.6417], ["P", "4e", 0.274, 0.5962, 0.9661], ["P", "4e", 0.3033, 0.0678, 0.8374], ["P", "4e", 0.4022, 0.7258, 0.8372], ["O", "4e", 0.0275, 0.6849, 0.6219], ["O", "4e", 0.1094, 0.167, 0.5765], ["O", "4e", 0.1102, 0.1003, 0.1893], ["O", "4e", 0.1219, 0.117, 0.7452], ["O", "4e", 0.1285, 0.7231, 0.8994], ["O", "4e", 0.1832, 0.5063, 0.5631], ["O", "4e", 0.2137, 0.0736, 0.4386], ["O", "4e", 0.2879, 0.622, 0.3043], ["O", "4e", 0.3084, 0.082, 0.9349], ["O", "4e", 0.3195, 0.6096, 0.7436], ["O", "4e", 0.3657, 0.6339, 0.0784], ["O", "4e", 0.3883, 0.64, 0.924], ["O", "4e", 0.4289, 0.1482, 0.824], ["O", "4e", 0.4288, 0.242, 0.1281]]}}, "notes_on_the_results": {"notes": ["DFT reaches this structure both by itself and after a learned potential has taken the relaxation's first steps. No distortion of lower symmetry was looked for, except any that an order of spins or orbitals brings, so the crystal may be unstable against one.", "Another state ties with parallel spins, which are shown by convention.", "Through its 6 O, Ni shares corners with 6 P. Through their 4 O, P1 and P5 each share corners with 1 Ni and 3 P (P–O–P 131 to 144°). Through its 4 O, P2 shares corners with 2 Ni and 2 P (P–O–P 131 to 143°). Through their 4 O, P3 and P4 each share corners with 1 Ni and 2 P (P–O–P 131 to 144°).", "The relaxed crystal is itself among the listed phases, one from the Materials Project, and the Materials Project or the COD lists a sample in its space group. But such lists sometimes leave out a sample's hydrogen, and with so much oxygen that one may really be a hydrate or a hydroxide, so this crystal needn't have been made.", "The magnetic order is undecided, since the lowest states are too close to rank with confidence.", "Occupations of the d shells' natural orbitals, out of 1 for each spin, with U = 2.4 eV on Ni: Ni, majority 1.00 × 3, 0.99 × 2 and minority 1.00, 0.99, 0.96, 0.12, 0.11.", "The electrons with a U may settle in several states, and this is the lowest that a search found in this cell.", "The band gap is direct, at a point near k = (0.24, 0, −0.03). Both edges of the gap belong to the minority spin. The valence bands are as high at a point near k = (0.48, 0.33, 0.05), to within 0.01 eV. The conduction bands are as low at the zone-boundary point k = (0.5, 0, 0), to within 0.01 eV. Here k is in the reciprocal axes of the conventional cell."]}, "run_times": {"relaxation_and_ground_state": ["The learned potential PET-OMat, first guess at the structure, which DFT may not use (80 atoms): 28 s on 4 vCPUs (AMD EPYC).", "r²SCAN+U single point, 29 runs: from 16 s (80 atoms, 12 k-points, spin-polarised) to 3.3 min (160 atoms, 24 k-points, spin-polarised) on 16 vCPUs, summing to 26 min.", "r²SCAN+U search for the lowest filling of the orbitals, 3 runs (80 atoms, 4 k-points, spin-polarised, light settings): 42 s to 6.6 min each on 16 vCPUs, summing to 12 min.", "r²SCAN+U relaxation, 4 runs (80 atoms): from 30 s (48 k-points, 2 steps) to 81 s (18 k-points, spin-polarised, 9 steps) on 16 vCPUs (AMD EPYC), summing to 3.4 min.", "r²SCAN+U single point with band energies, 2 runs (80 atoms, 48 k-points, spin-polarised): 2.1 min (bands at 56 k-points) and 3.0 min (bands at 76 k-points) on 16 vCPUs (AMD EPYC).", "Together these used 12 vCPU-hours."]}}